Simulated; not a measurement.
{"formula": "Ca2ZnSn", "space_group": "P2_1/m", "property": "electric field gradients and quadrupole couplings", "method": {"name": "r²SCAN", "program": "dft", "known_error": "In our tests on 74 crystals, 83 quadrupole couplings of various elements lay typically 10% from the measured ones, and within 25% four times in five, though small ones can be far off."}, "notes": ["The gradients are for atoms at rest. Vzz is the tensor's principal value of largest size. A coupling is the size of eQVzz/h, for the isotope's tabulated quadrupole moment Q (Stone, IAEA, INDC(NDS)-0833, 2021). A site's number counts its element's sites in the structure's order.", "Spin–orbit coupling is left out, which can move the gradients at and beside Sn. In our tests it moved some heavy elements' by next to nothing, and Bi's in Bi₂Se₃ by over half."], "caution": "Some of these results are doubtful; see the notes after them.", "values": {"sites": {"Ca1": {"Vzz_1e21_V_per_m2": -0.75, "asymmetry": 0.67, "isotope": "43Ca", "quadrupole_coupling_size_MHz": 0.741, "highest_NQR_line_MHz": 0.151}, "Ca2": {"Vzz_1e21_V_per_m2": -0.83, "asymmetry": 0.8, "isotope": "43Ca", "quadrupole_coupling_size_MHz": 0.815, "highest_NQR_line_MHz": 0.163}, "Zn": {"Vzz_1e21_V_per_m2": 9.67, "asymmetry": 0.27, "Vzz_axis": "along c", "isotope": "67Zn", "quadrupole_coupling_size_MHz": 28.5, "highest_NQR_line_MHz": 8.44}, "Sn": {"Vzz_1e21_V_per_m2": -2.06, "asymmetry": 0.75}}}, "structure": {"cell": {"a": 6.251, "b": 4.562, "c": 8.257, "beta": 109.35}, "sites": [["Ca", "2e", 0.2082, 0.25, 0.4185], ["Ca", "2e", 0.21, 0.25, 0.9356], ["Zn", "2e", 0.6428, 0.25, 0.7871], ["Sn", "2e", 0.6484, 0.25, 0.2867]], "relaxed_in": "r²SCAN", "starting_structure": "a guess, made by putting other elements into a known structure and scaling its cell"}, "ground_state": {"method": "r²SCAN", "program": "dft", "energy_above_hull_meV_per_atom": 47, "magnetic_order": "none"}, "notes_on_the_results": {"notes": ["At Ca1, Ca2 and Sn, a coarser mesh of k-points may change the gradient by up to a quarter, or by 0.04 × 10²¹ V/m² where it is small.", "Where the asymmetry is near 1, Vzz's sign and axis say little.", "The remaining notes are on the crystal's structure and ground state.", "The ground state's bands, in r²SCAN, touch or overlap only slightly, and that functional can close a real gap."]}, "run_times": {"this_property": ["r²SCAN single point with electric field gradients, 2 runs (8 atoms): 14 s (880 k-points) and 42 s (1,760 k-points) on 16 vCPUs (Intel Xeon)."]}}